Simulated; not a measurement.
{"formula": "Ba2BiV2O7(PO4)", "space_group": "P2_1/c", "property": "orbital make-up of the electronic states", "method": {"name": "r²SCAN, with Löwdin's projections of the states", "program": "our DFT code", "known_error": "In our tests on 61 crystals, our DFT code and VASP agreed within 0.05 eV on a centre and 1 point on a share nine times in ten, but another choice of orbitals often changes a share by 10 to 60% of itself, and typically moves a centre by 0.1 eV, or by 0.3 for an early metal's d and 0.7 for a metal's p."}, "notes": ["Our DFT code projects the states on free atoms' orbitals, made orthogonal by Löwdin's method, and our own script averages over energy, so counts and shares are approximate.", "A shell's centre is the mean energy of the middle 80% of its filled states, over all its element's atoms, and its marks are the means around their 10% and 90% points. Its count includes its share of the bonds, so a formally empty shell has one too.", "What a shell has below the lowest energy that is counted, as in the 2s bands of N, O and F, is left out, so its count can be short.", "Energies are from the valence-band top, and states are counted down to −12 eV, or −17 for Ba 5p and Bi 6s. A shell may have gaps between its marks, so its centre is a mean and needn't be a level. Weight in a distant band can pull a mark far out, and the centre too.", "The shares of the highest filled and the lowest empty state are means over any states that are degenerate with them. Those within 0.3 eV can differ, since a flatter band nearby can outweigh that state.", "The rest of the states lies in shells that aren't named, such as most elements' outer s, or in no orbital, as between the atoms. Most metals' empty p shells aren't projected on, so their neighbours' counts and shares take in part of that weight.", "The empty d shell of Ba is projected on for the shares, and not for the counts.", "The d shell of Ba is wide enough to take in part of the neighbours' states, so its weight in the filled states can be too high.", "These states are calculated without spin–orbit coupling, which would split Ba 5p and Bi 6p.", "The remaining notes are on the crystal's structure and ground state.", "With spin–orbit coupling a gap in r²SCAN is usually too narrow, so it needn't be nearer the real one than the gap without."], "caution": "The crystal's structure or ground state is in some doubt; see the notes after the results.", "structure": {"cell": {"a": 12.272, "b": 7.726, "c": 10.928, "beta": 103.06}, "sites": [["Ba", "4e", 0.0538, 0.2473, 0.3891], ["Ba", "4e", 0.2784, 0.732, 0.9454], ["Bi", "4e", 0.4966, 0.5007, 0.72], ["V", "4e", 0.1843, 0.0175, 0.174], ["V", "4e", 0.1879, 0.02, 0.6708], ["P", "4e", 0.4053, 0.246, 0.4779], ["O", "4e", 0.1103, 0.5582, 0.7728], ["O", "4e", 0.1149, 0.5596, 0.0355], ["O", "4e", 0.1219, 0.5565, 0.533], ["O", "4e", 0.1274, 0.5554, 0.2812], ["O", "4e", 0.1694, 0.2488, 0.1674], ["O", "4e", 0.3013, 0.1362, 0.4502], ["O", "4e", 0.3158, 0.569, 0.7167], ["O", "4e", 0.3207, 0.5606, 0.1954], ["O", "4e", 0.3835, 0.0579, 0.9791], ["O", "4e", 0.4796, 0.2161, 0.378], ["O", "4e", 0.4846, 0.2037, 0.6103]], "relaxed_in": "r²SCAN", "starting_structure": "a calculated one from the Materials Project"}, "values": {"filled_shells": {"Ba 5p": {"electrons_per_atom": 5.9, "centre_eV": -10.09, "lower_mark_eV": -10.3, "upper_mark_eV": -9.2}, "Bi 6s": {"electrons_per_atom": 1.8, "centre_eV": -7.68, "lower_mark_eV": -9.7, "upper_mark_eV": -0.5}, "Bi 6p": {"electrons_per_atom": 1.2, "centre_eV": -3.93, "lower_mark_eV": -6.2, "upper_mark_eV": -1.9}, "V 3d": {"electrons_per_atom": 3.0, "centre_eV": -3.07, "lower_mark_eV": -4.3, "upper_mark_eV": -1.9}, "P 3p": {"electrons_per_atom": 1.1, "centre_eV": -4.56, "lower_mark_eV": -5.7, "upper_mark_eV": -2.3}, "O 2p": {"electrons_per_atom": 5.0, "centre_eV": -2.17, "lower_mark_eV": -4.7, "upper_mark_eV": -0.5}}, "shares_within_0.3_eV_of_the_valence_band_top_percent": {"O 2p": 90, "Bi 6s": 5, "V 3d": 1, "Bi 6p": 1, "Ba 5d": 1, "the rest": 2}, "shares_within_0.3_eV_of_the_conduction_band_bottom_percent": {"V 3d": 69, "O 2p": 22, "Bi 6p": 3, "Ba 5d": 1, "the rest": 4}, "shares_of_the_highest_filled_state_percent": {"O 2p": 84, "Bi 6s": 10, "V 3d": 2, "Bi 6p": 1, "Ba 5d": 1, "the rest": 2}, "shares_of_the_lowest_empty_state_percent": {"V 3d": 72, "O 2p": 17, "Bi 6p": 4, "Ba 5d": 3, "the rest": 4}}, "ground_state": {"method": "r²SCAN", "program": "our DFT code", "energy_above_hull_meV_per_atom": 7, "magnetic_order": "none"}, "notes_on_the_results": {"notes": ["The highest energy at which Ba 5p holds most of the states is −9.83 eV, with no empty range between that and the next filled states.", "The remaining notes are on the crystal's structure and ground state.", "The ground state's band edges weren't searched for again with spin–orbit coupling, so its gap with that may be too wide.", "Without spin–orbit coupling, a wide gap in r²SCAN of an oxide of Bi is typically within about 10% of the measured edge of absorption."]}, "run_times": {"this_property": ["Our DFT code, r²SCAN single point with density of states, 2 runs (68 atoms, 36 k-points, 210-point k-mesh for the density of states): 4.1 to 4.7 min each on 16 vCPUs (AMD EPYC).", "Of these, the runs added for the analysis of the shells (methods run: r²SCAN) used 65 vCPU-minutes.", "Of these, the runs added for the analysis of the band edges (methods run: r²SCAN) used 75 vCPU-minutes.", "A calculation may also rest on runs that weren't added for it."]}}